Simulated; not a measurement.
{"material": "amorphous Be₀.₈Ti₀.₂O₁.₀₃N₀.₁₁ on GaN", "family": "amorphous insulators on GaN and silicon carbide", "design": {"channel": "GaN", "host": "Be", "guest": "Ti", "share": 0.2, "nitrogen": 0.1}, "what": "one periodic stack of amorphous Be₀.₈Ti₀.₂O₁.₀₃N₀.₁₁ and GaN(0001), with two interfaces", "formula": "Be52Ga120Ti13H18N128O75", "method": "Quenched from the melt with the learned potential PET-MAD, and partly relaxed in r²SCAN with the channel's inner planes held. The barriers use this stack's line-up, HSE06 edges for the channel, and dielectric-dependent PBE0 edges for the vibrating glass. The channel is two mirrored halves, whose backs are capped with hydrogen and face each other across a gap.", "check_against_measurements": {"summary": "Barriers for holes were compared with 18 photoemission values from three groups, mostly of simple oxides on GaN. A change of insulator within one group's values was 0.63 eV off, against 1.03 eV for predicting no change, but among the metal oxides alone it was hardly better than predicting no change. Barriers for electrons failed the same check (1.6 eV off, no better than no change), and oxynitrides, the interface's own dipole and the other properties are unchecked.", "properties": {"barrier for holes": {"bar": "missed, with an error in a change of 0.63 eV, where 0.5 was allowed and predicting no change gives 1.03", "least_change_taken_as_resolved": "0.65 eV"}}, "failed": {"barrier for electrons": "an error in a change of 1.63 eV, against a bar of 0.50 and 1.60 for predicting no change"}}, "known_limit": "Against 12 measured cases on GaN and SiC, ten of this method's conduction edges were within about 0.8 eV, as often high as low. MgO's was about 3 eV too low, and that of an oxide of Al and Ti 1.5 eV too high. So a change in the barrier for electrons between insulators was no better than predicting none.", "caveats": ["By our own rule, a cell is partly crystallised if its cations' strongest Bragg peak is over half a perfect crystal's. Glassy ones have 0.15 to 0.4 of it, and some lie between.", "The hybrid's gaps of these glasses can miss those of real films by about 2 eV either way. Silica's is 9.9 eV against a measured 8.9 (Afanas'ev and Stesmans, 2000), and MgO's barriers on GaN are 2.3 eV for holes and 0.1 for electrons, against a measured 1.2 and 2.8 (Supardan and colleagues, 2019)."], "quench_ps": 14.4, "partly_crystallised": false, "strongest_bragg_peak_of_the_cations": 0.122, "barriers_ev": {"electrons": 1.109, "holes": 1.33}, "r2scan_gap_at_one_k_point_ev": 1.846, "largest_force_left_ev_angstrom": 0.038, "structure_from_learned_potential": {"lattice_angstrom": [[9.567, 5.524, 0.0], [-9.567, 5.524, 0.0], [0.0, 0.0, 44.591]], "sites_fractional": [["Ga", 0.0114, 0.5031, 0.6312], ["Ga", 0.1695, 0.8401, 0.6296], ["Ga", 0.9974, 0.002, 0.6276], ["Ga", 0.1621, 0.3296, 0.6309], ["Ga", 0.3366, 0.672, 0.6286], ["Ga", 0.3323, 0.1677, 0.6271], ["Ga", 0.5133, 0.4975, 0.629], ["Ga", 0.6706, 0.8392, 0.6251], ["Ga", 0.5002, 0.0032, 0.6262], ["Ga", 0.6624, 0.3504, 0.6289], ["Ga", 0.8432, 0.6736, 0.6299], ["Ga", 0.8312, 0.1758, 0.6316], ["N", 0.1698, 0.6718, 0.6151], ["N", 0.3342, 0.0029, 0.6131], ["N", 0.1657, 0.1674, 0.6145], ["N", 0.3383, 0.4995, 0.6182], ["N", 0.5019, 0.8356, 0.6133], ["N", 0.4943, 0.3305, 0.6116], ["N", 0.6723, 0.6709, 0.6153], ["N", 0.8333, 0.0087, 0.6136], ["N", 0.666, 0.1785, 0.6165], ["N", 0.8421, 0.5043, 0.6165], ["N", 0.0015, 0.838, 0.6139], ["N", 0.0001, 0.3344, 0.6147], ["Ga", 0.1663, 0.6672, 0.5713], ["Ga", 0.3327, 0.0001, 0.5702], ["Ga", 0.1666, 0.167, 0.5709], ["Ga", 0.3337, 0.499, 0.5722], ["Ga", 0.4996, 0.8332, 0.5699], ["Ga", 0.4993, 0.3325, 0.5693], ["Ga", 0.6677, 0.6667, 0.5708], ["Ga", 0.8342, 0.0024, 0.5704], ["Ga", 0.6677, 0.169, 0.5717], ["Ga", 0.8355, 0.5005, 0.5718], ["Ga", 0.0003, 0.8339, 0.5708], ["Ga", 0.9998, 0.3332, 0.5715], ["N", 0.0, 0.5, 0.5566], ["N", 0.1667, 0.8333, 0.5566], ["N", 0.0, 0.0, 0.5566], ["N", 0.1667, 0.3333, 0.5566], ["N", 0.3333, 0.6667, 0.5566], ["N", 0.3333, 0.1667, 0.5566], ["N", 0.5, 0.5, 0.5566], ["N", 0.6667, 0.8333, 0.5566], ["N", 0.5, 0.0, 0.5566], ["N", 0.6667, 0.3333, 0.5566], ["N", 0.8333, 0.6667, 0.5566], ["N", 0.8333, 0.1667, 0.5566], ["Ga", 0.0, 0.5, 0.5127], ["Ga", 0.1667, 0.8333, 0.5127], ["Ga", 0.0, 0.0, 0.5127], ["Ga", 0.1667, 0.3333, 0.5127], ["Ga", 0.3333, 0.6667, 0.5127], ["Ga", 0.3333, 0.1667, 0.5127], ["Ga", 0.5, 0.5, 0.5127], ["Ga", 0.6667, 0.8333, 0.5127], ["Ga", 0.5, 0.0, 0.5127], ["Ga", 0.6667, 0.3333, 0.5127], ["Ga", 0.8333, 0.6667, 0.5127], ["Ga", 0.8333, 0.1667, 0.5127], ["N", 0.1667, 0.6667, 0.4984], ["N", 0.3333, 1.0, 0.4984], ["N", 0.1667, 0.1667, 0.4984], ["N", 0.3333, 0.5, 0.4984], ["N", 0.5, 0.8333, 0.4984], ["N", 0.5, 0.3333, 0.4984], ["N", 0.6667, 0.6667, 0.4984], ["N", 0.8333, 1.0, 0.4984], ["N", 0.6667, 0.1667, 0.4984], ["N", 0.8333, 0.5, 0.4984], ["N", 0.0, 0.8333, 0.4984], ["N", 1.0, 0.3333, 0.4984], ["Ga", 0.1667, 0.6667, 0.4545], ["Ga", 0.3333, 1.0, 0.4545], ["Ga", 0.1667, 0.1667, 0.4545], ["Ga", 0.3333, 0.5, 0.4545], ["Ga", 0.5, 0.8333, 0.4545], ["Ga", 0.5, 0.3333, 0.4545], ["Ga", 0.6667, 0.6667, 0.4545], ["Ga", 0.8333, 1.0, 0.4545], ["Ga", 0.6667, 0.1667, 0.4545], ["Ga", 0.8333, 0.5, 0.4545], ["Ga", 0.0, 0.8333, 0.4545], ["Ga", 1.0, 0.3333, 0.4545], ["N", 0.0, 0.5, 0.4401], ["N", 0.1667, 0.8333, 0.4401], ["N", 0.0, 0.0, 0.4401], ["N", 0.1667, 0.3333, 0.4401], ["N", 0.3333, 0.6667, 0.4401], ["N", 0.3333, 0.1667, 0.4401], ["N", 0.5, 0.5, 0.4401], ["N", 0.6667, 0.8333, 0.4401], ["N", 0.5, 0.0, 0.4401], ["N", 0.6667, 0.3333, 0.4401], ["N", 0.8333, 0.6667, 0.4401], ["N", 0.8333, 0.1667, 0.4401], ["Ga", 0.0, 0.5, 0.3962], ["Ga", 0.1667, 0.8333, 0.3962], ["Ga", 0.0, 0.0, 0.3962], ["Ga", 0.1667, 0.3333, 0.3962], ["Ga", 0.3333, 0.6667, 0.3962], ["Ga", 0.3333, 0.1667, 0.3962], ["Ga", 0.5, 0.5, 0.3962], ["Ga", 0.6667, 0.8333, 0.3962], ["Ga", 0.5, 0.0, 0.3962], ["Ga", 0.6667, 0.3333, 0.3962], ["Ga", 0.8333, 0.6667, 0.3962], ["Ga", 0.8333, 0.1667, 0.3962], ["N", 0.1667, 0.6667, 0.3819], ["N", 0.3333, 1.0, 0.3819], ["N", 0.1667, 0.1667, 0.3819], ["N", 0.3333, 0.5, 0.3819], ["N", 0.5, 0.8333, 0.3819], ["N", 0.5, 0.3333, 0.3819], ["N", 0.6667, 0.6667, 0.3819], ["N", 0.8333, 1.0, 0.3819], ["N", 0.6667, 0.1667, 0.3819], ["N", 0.8333, 0.5, 0.3819], ["N", 0.0, 0.8333, 0.3819], ["N", 1.0, 0.3333, 0.3819], ["H", 0.3333, 1.0, 0.359], ["H", 0.1667, 0.1667, 0.359], ["H", 0.3333, 0.5, 0.359], ["H", 0.5, 0.8333, 0.359], ["H", 0.6667, 0.6667, 0.359], ["H", 0.6667, 0.1667, 0.359], ["H", 0.8333, 0.5, 0.359], ["H", 0.0, 0.8333, 0.359], ["H", 1.0, 0.3333, 0.359], ["Ga", 0.9992, 0.4955, 0.0016], ["Ga", 0.1607, 0.8261, 0.9991], ["Ga", 0.0012, 0.9982, 0.9992], ["Ga", 0.1702, 0.332, 0.0008], ["Ga", 0.3315, 0.6613, 0.0023], ["Ga", 0.3384, 0.1596, 0.9985], ["Ga", 0.5051, 0.5014, 0.9994], ["Ga", 0.6641, 0.8316, 0.0007], ["Ga", 0.4974, 0.9925, 0.0014], ["Ga", 0.6707, 0.3376, 0.9979], ["Ga", 0.8332, 0.67, 0.0008], ["Ga", 0.8313, 0.1617, 0.9985], ["N", 0.1653, 0.6631, 0.0147], ["N", 0.329, 0.9919, 0.0142], ["N", 0.1714, 0.1639, 0.0127], ["N", 0.3376, 0.4978, 0.0151], ["N", 0.4975, 0.8291, 0.0164], ["N", 0.5007, 0.3308, 0.013], ["N", 0.6666, 0.6666, 0.016], ["N", 0.8351, 0.9981, 0.0142], ["N", 0.665, 0.1669, 0.0129], ["N", 0.8343, 0.502, 0.0144], ["N", 0.0009, 0.8341, 0.0152], ["N", 0.9986, 0.3267, 0.0143], ["Ga", 0.1665, 0.6669, 0.0584], ["Ga", 0.3323, 0.9988, 0.058], ["Ga", 0.1674, 0.1658, 0.0575], ["Ga", 0.3347, 0.4998, 0.0585], ["Ga", 0.5001, 0.8329, 0.0591], ["Ga", 0.5003, 0.3332, 0.0573], ["Ga", 0.6666, 0.6668, 0.0587], ["Ga", 0.8339, 0.9997, 0.0578], ["Ga", 0.6669, 0.1675, 0.0574], ["Ga", 0.833, 0.5004, 0.0581], ["Ga", 0.0002, 0.8336, 0.0583], ["Ga", 0.9995, 0.3318, 0.0581], ["N", 0.0, 0.5, 0.0726], ["N", 0.1667, 0.8333, 0.0726], ["N", 0.0, 0.0, 0.0726], ["N", 0.1667, 0.3333, 0.0726], ["N", 0.3333, 0.6667, 0.0726], ["N", 0.3333, 0.1667, 0.0726], ["N", 0.5, 0.5, 0.0726], ["N", 0.6667, 0.8333, 0.0726], ["N", 0.5, 0.0, 0.0726], ["N", 0.6667, 0.3333, 0.0726], ["N", 0.8333, 0.6667, 0.0726], ["N", 0.8333, 0.1667, 0.0726], ["Ga", 0.0, 0.5, 0.1165], ["Ga", 0.1667, 0.8333, 0.1165], ["Ga", 0.0, 0.0, 0.1165], ["Ga", 0.1667, 0.3333, 0.1165], ["Ga", 0.3333, 0.6667, 0.1165], ["Ga", 0.3333, 0.1667, 0.1165], ["Ga", 0.5, 0.5, 0.1165], ["Ga", 0.6667, 0.8333, 0.1165], ["Ga", 0.5, 0.0, 0.1165], ["Ga", 0.6667, 0.3333, 0.1165], ["Ga", 0.8333, 0.6667, 0.1165], ["Ga", 0.8333, 0.1667, 0.1165], ["N", 0.1667, 0.6667, 0.1308], ["N", 0.3333, 1.0, 0.1308], ["N", 0.1667, 0.1667, 0.1308], ["N", 0.3333, 0.5, 0.1308], ["N", 0.5, 0.8333, 0.1308], ["N", 0.5, 0.3333, 0.1308], ["N", 0.6667, 0.6667, 0.1308], ["N", 0.8333, 1.0, 0.1308], ["N", 0.6667, 0.1667, 0.1308], ["N", 0.8333, 0.5, 0.1308], ["N", 0.0, 0.8333, 0.1308], ["N", 1.0, 0.3333, 0.1308], ["Ga", 0.1667, 0.6667, 0.1747], ["Ga", 0.3333, 1.0, 0.1747], ["Ga", 0.1667, 0.1667, 0.1747], ["Ga", 0.3333, 0.5, 0.1747], ["Ga", 0.5, 0.8333, 0.1747], ["Ga", 0.5, 0.3333, 0.1747], ["Ga", 0.6667, 0.6667, 0.1747], ["Ga", 0.8333, 1.0, 0.1747], ["Ga", 0.6667, 0.1667, 0.1747], ["Ga", 0.8333, 0.5, 0.1747], ["Ga", 0.0, 0.8333, 0.1747], ["Ga", 1.0, 0.3333, 0.1747], ["N", 0.0, 0.5, 0.1891], ["N", 0.1667, 0.8333, 0.1891], ["N", 0.0, 0.0, 0.1891], ["N", 0.1667, 0.3333, 0.1891], ["N", 0.3333, 0.6667, 0.1891], ["N", 0.3333, 0.1667, 0.1891], ["N", 0.5, 0.5, 0.1891], ["N", 0.6667, 0.8333, 0.1891], ["N", 0.5, 0.0, 0.1891], ["N", 0.6667, 0.3333, 0.1891], ["N", 0.8333, 0.6667, 0.1891], ["N", 0.8333, 0.1667, 0.1891], ["Ga", 0.0, 0.5, 0.233], ["Ga", 0.1667, 0.8333, 0.233], ["Ga", 0.0, 0.0, 0.233], ["Ga", 0.1667, 0.3333, 0.233], ["Ga", 0.3333, 0.6667, 0.233], ["Ga", 0.3333, 0.1667, 0.233], ["Ga", 0.5, 0.5, 0.233], ["Ga", 0.6667, 0.8333, 0.233], ["Ga", 0.5, 0.0, 0.233], ["Ga", 0.6667, 0.3333, 0.233], ["Ga", 0.8333, 0.6667, 0.233], ["Ga", 0.8333, 0.1667, 0.233], ["N", 0.1667, 0.6667, 0.2473], ["N", 0.3333, 1.0, 0.2473], ["N", 0.1667, 0.1667, 0.2473], ["N", 0.3333, 0.5, 0.2473], ["N", 0.5, 0.8333, 0.2473], ["N", 0.5, 0.3333, 0.2473], ["N", 0.6667, 0.6667, 0.2473], ["N", 0.8333, 1.0, 0.2473], ["N", 0.6667, 0.1667, 0.2473], ["N", 0.8333, 0.5, 0.2473], ["N", 0.0, 0.8333, 0.2473], ["N", 1.0, 0.3333, 0.2473], ["H", 0.3333, 1.0, 0.2702], ["H", 0.1667, 0.1667, 0.2702], ["H", 0.3333, 0.5, 0.2702], ["H", 0.5, 0.8333, 0.2702], ["H", 0.6667, 0.6667, 0.2702], ["H", 0.6667, 0.1667, 0.2702], ["H", 0.8333, 0.5, 0.2702], ["H", 0.0, 0.8333, 0.2702], ["H", 1.0, 0.3333, 0.2702], ["O", 0.8768, 0.6212, 0.7499], ["Be", 0.7753, 0.2833, 0.8774], ["Be", 0.1348, 0.7103, 0.8849], ["O", 0.3803, 0.1414, 0.958], ["Be", 0.7128, 0.9683, 0.9449], ["Be", 0.6738, 0.6931, 0.955], ["Be", 0.5896, 0.2462, 0.7873], ["O", 0.5005, 0.8595, 0.7651], ["N", 0.6441, 0.4809, 0.8361], ["O", 0.4738, 0.9712, 0.6672], ["N", 0.9981, 0.6133, 0.908], ["O", 0.488, 0.35, 0.9171], ["Be", 0.7183, 0.7422, 0.7742], ["O", 0.2506, 0.8155, 0.9072], ["O", 0.9571, 0.2441, 0.8123], ["O", 0.6214, 0.4592, 0.6598], ["Be", 0.3878, 0.5278, 0.7131], ["Be", 0.4162, 0.2797, 0.6969], ["Be", 0.2374, 0.5137, 0.9467], ["O", 0.6301, 0.2979, 0.8711], ["O", 0.3527, 0.9315, 0.7236], ["Be", 0.3645, 0.2257, 0.9319], ["Be", 0.3773, 0.0695, 0.7445], ["Be", 0.6399, 0.6697, 0.7301], ["O", 0.9955, 0.18, 0.9192], ["O", 0.968, 0.0086, 0.6689], ["Be", 0.833, 0.019, 0.6741], ["Be", 0.4924, 0.9613, 0.7389], ["Be", 0.6449, 0.9729, 0.8841], ["Be", 0.469, 0.3655, 0.8259], ["O", 0.6755, 0.5569, 0.7155], ["N", 0.8363, 0.1688, 0.6744], ["O", 0.0772, 0.0344, 0.871], ["O", 0.1733, 0.3174, 0.7575], ["O", 0.1167, 0.3195, 0.8646], ["O", 0.7973, 0.1202, 0.9587], ["Be", 0.537, 0.1329, 0.8788], ["O", 0.8274, 0.7151, 0.9604], ["O", 0.2385, 0.0495, 0.7574], ["Ti", 0.5284, 0.831, 0.6898], ["O", 0.9306, 0.4276, 0.7691], ["O", 0.6205, 0.3793, 0.7615], ["Be", 0.1661, 0.9896, 0.7883], ["Be", 0.1251, 0.0027, 0.732], ["O", 0.993, 0.4787, 0.9606], ["O", 0.2488, 0.527, 0.7159], ["O", 0.3747, 0.3796, 0.7142], ["O", 0.5203, 0.8403, 0.8684], ["O", 0.0158, 0.9866, 0.9572], ["Be", 0.1312, 0.7404, 0.9303], ["Ti", 0.0657, 0.438, 0.8825], ["O", 0.983, 0.8454, 0.9108], ["O", 0.6838, 0.1178, 0.8682], ["Be", 0.6735, 0.1209, 0.8343], ["Be", 0.3615, 0.9484, 0.8929], ["Be", 0.2691, 0.3835, 0.7898], ["O", 0.3549, 0.179, 0.6685], ["Be", 0.4443, 0.0527, 0.9439], ["Be", 0.4718, 0.582, 0.7978], ["O", 0.3323, 0.6611, 0.9598], ["Ti", 0.0495, 0.0513, 0.9167], ["O", 0.3492, 0.6895, 0.6703], ["Ti", 0.1867, 0.2157, 0.851], ["O", 0.1994, 0.3692, 0.961], ["Be", 0.8782, 0.668, 0.8985], ["Be", 0.8937, 0.7627, 0.7367], ["Be", 0.6165, 0.4496, 0.9398], ["O", 0.1145, 0.7994, 0.8575], ["Be", 0.9795, 0.8277, 0.9484], ["O", 0.5398, 0.6789, 0.8252], ["O", 0.1796, 0.4574, 0.9147], ["N", 0.1708, 0.8751, 0.6705], ["O", 0.7312, 0.5359, 0.9097], ["Be", 0.881, 0.3412, 0.7386], ["Ti", 0.9083, 0.3752, 0.813], ["O", 0.0241, 0.8573, 0.7192], ["O", 0.4261, 0.4141, 0.7962], ["O", 0.4708, 0.9453, 0.9605], ["Ti", 0.0057, 0.1684, 0.7822], ["O", 0.9015, 0.3824, 0.8558], ["O", 0.577, 0.6084, 0.7666], ["Be", 0.7251, 0.5686, 0.6834], ["O", 0.3782, 0.3169, 0.8565], ["O", 0.8696, 0.689, 0.6716], ["O", 0.5882, 0.9782, 0.819], ["O", 0.9933, 0.3318, 0.7206], ["O", 0.5743, 0.6158, 0.8758], ["O", 0.522, 0.6789, 0.7106], ["O", 0.6142, 0.9885, 0.7143], ["Be", 0.2379, 0.9306, 0.8451], ["Ti", 0.5725, 0.4447, 0.8827], ["Be", 0.3891, 0.1065, 0.8304], ["O", 0.8558, 0.3092, 0.9093], ["O", 0.4555, 0.1904, 0.7172], ["O", 0.3076, 0.7822, 0.8213], ["Be", 0.8449, 0.1625, 0.9243], ["O", 0.7939, 0.7677, 0.8039], ["O", 0.4746, 0.0742, 0.9104], ["O", 0.4932, 0.2402, 0.815], ["N", 0.6295, 0.8137, 0.9585], ["O", 0.124, 0.2872, 0.6712], ["O", 0.3182, 0.5543, 0.7887], ["O", 0.1794, 0.2533, 0.8112], ["Be", 0.452, 0.8946, 0.8428], ["Be", 0.7311, 0.5056, 0.7413], ["Be", 0.9969, 0.3176, 0.6846], ["Be", 0.0119, 0.8626, 0.8733], ["O", 0.5633, 0.5342, 0.9594], ["Be", 0.7281, 0.15, 0.7019], ["O", 0.1937, 0.6931, 0.7606], ["O", 0.0161, 0.0127, 0.7872], ["Ti", 0.0217, 0.6388, 0.7753], ["O", 0.1413, 0.132, 0.7152], ["Ti", 0.8724, 0.4612, 0.9325], ["Be", 0.0878, 0.1432, 0.6844], ["N", 0.5365, 0.1099, 0.7622], ["O", 0.7373, 0.2745, 0.7217], ["Ti", 0.6455, 0.0439, 0.7812], ["Be", 0.6426, 0.3296, 0.8353], ["O", 0.1667, 0.605, 0.8644], ["O", 0.734, 0.0046, 0.9114], ["O", 0.824, 0.0974, 0.7671], ["O", 0.8607, 0.733, 0.8652], ["Ti", 0.3421, 0.0027, 0.6863], ["Be", 0.1359, 0.4096, 0.7344], ["Ti", 0.3368, 0.7261, 0.7847], ["O", 0.0637, 0.4864, 0.6703], ["Be", 0.0172, 0.8118, 0.6863], ["Be", 0.5398, 0.454, 0.7723], ["Be", 0.2097, 0.5725, 0.6863], ["O", 0.7799, 0.8001, 0.7434], ["Ti", 0.7066, 0.6635, 0.8404], ["Be", 0.1507, 0.3044, 0.9288], ["O", 0.0525, 0.8153, 0.7876], ["O", 0.683, 0.8771, 0.6673], ["O", 0.0281, 0.5838, 0.8141], ["Be", 0.1463, 0.685, 0.8369], ["N", 0.7155, 0.2519, 0.8107], ["O", 0.2238, 0.2016, 0.92], ["O", 0.6993, 0.3836, 0.9567], ["Be", 0.4743, 0.8014, 0.9554], ["Be", 0.5952, 0.2428, 0.7366], ["N", 0.4013, 0.0091, 0.857], ["Be", 0.2399, 0.2693, 0.7309], ["O", 0.1053, 0.7979, 0.9592], ["Be", 0.9453, 0.858, 0.7962], ["Be", 0.5172, 0.7048, 0.859], ["O", 0.2365, 0.0288, 0.8202]]}, "structure_after_r2scan": {"lattice_angstrom": [[9.567, 5.524, 0.0], [-9.567, 5.524, 0.0], [0.0, 0.0, 44.591]], "sites_fractional": [["Ga", 0.0116, 0.5018, 0.6313], ["Ga", 0.1693, 0.8392, 0.63], ["Ga", 0.9974, 0.0009, 0.6278], ["Ga", 0.1619, 0.3279, 0.6314], ["Ga", 0.3365, 0.6706, 0.6289], ["Ga", 0.3335, 0.1676, 0.6277], ["Ga", 0.5137, 0.4965, 0.6288], ["Ga", 0.6701, 0.8377, 0.6253], ["Ga", 0.5002, 0.0022, 0.6267], ["Ga", 0.6628, 0.3495, 0.6287], ["Ga", 0.8431, 0.6719, 0.6303], ["Ga", 0.8309, 0.1747, 0.632], ["N", 0.1704, 0.671, 0.6153], ["N", 0.3347, 0.0025, 0.6135], ["N", 0.1662, 0.1664, 0.6149], ["N", 0.3385, 0.4985, 0.6185], ["N", 0.5017, 0.8347, 0.6136], ["N", 0.4945, 0.3296, 0.6115], ["N", 0.673, 0.6703, 0.6153], ["N", 0.8332, 0.0075, 0.6138], ["N", 0.6658, 0.1772, 0.6166], ["N", 0.8426, 0.5037, 0.6164], ["N", 0.0016, 0.8371, 0.6142], ["N", 0.0007, 0.3333, 0.6149], ["Ga", 0.1664, 0.6672, 0.5715], ["Ga", 0.3328, 0.0001, 0.5705], ["Ga", 0.1667, 0.167, 0.5712], ["Ga", 0.3336, 0.4988, 0.5723], ["Ga", 0.4995, 0.8332, 0.5701], ["Ga", 0.4991, 0.3322, 0.5693], ["Ga", 0.6679, 0.6668, 0.5709], ["Ga", 0.8342, 0.0024, 0.5706], ["Ga", 0.6676, 0.1688, 0.5717], ["Ga", 0.8357, 0.5006, 0.5718], ["Ga", 0.0003, 0.8338, 0.5709], ["Ga", 0.9998, 0.3331, 0.5716], ["N", 0.0, 0.5, 0.5566], ["N", 0.1667, 0.8333, 0.5566], ["N", 0.0, 0.0, 0.5566], ["N", 0.1667, 0.3333, 0.5566], ["N", 0.3333, 0.6667, 0.5566], ["N", 0.3333, 0.1667, 0.5566], ["N", 0.5, 0.5, 0.5566], ["N", 0.6667, 0.8333, 0.5566], ["N", 0.5, 0.0, 0.5566], ["N", 0.6667, 0.3333, 0.5566], ["N", 0.8333, 0.6667, 0.5566], ["N", 0.8333, 0.1667, 0.5566], ["Ga", 0.0, 0.5, 0.5127], ["Ga", 0.1667, 0.8333, 0.5127], ["Ga", 0.0, 0.0, 0.5127], ["Ga", 0.1667, 0.3333, 0.5127], ["Ga", 0.3333, 0.6667, 0.5127], ["Ga", 0.3333, 0.1667, 0.5127], ["Ga", 0.5, 0.5, 0.5127], ["Ga", 0.6667, 0.8333, 0.5127], ["Ga", 0.5, 0.0, 0.5127], ["Ga", 0.6667, 0.3333, 0.5127], ["Ga", 0.8333, 0.6667, 0.5127], ["Ga", 0.8333, 0.1667, 0.5127], ["N", 0.1667, 0.6667, 0.4984], ["N", 0.3333, 1.0, 0.4984], ["N", 0.1667, 0.1667, 0.4984], ["N", 0.3333, 0.5, 0.4984], ["N", 0.5, 0.8333, 0.4984], ["N", 0.5, 0.3333, 0.4984], ["N", 0.6667, 0.6667, 0.4984], ["N", 0.8333, 1.0, 0.4984], ["N", 0.6667, 0.1667, 0.4984], ["N", 0.8333, 0.5, 0.4984], ["N", 0.0, 0.8333, 0.4984], ["N", 1.0, 0.3333, 0.4984], ["Ga", 0.1667, 0.6667, 0.4545], ["Ga", 0.3333, 1.0, 0.4545], ["Ga", 0.1667, 0.1667, 0.4545], ["Ga", 0.3333, 0.5, 0.4545], ["Ga", 0.5, 0.8333, 0.4545], ["Ga", 0.5, 0.3333, 0.4545], ["Ga", 0.6667, 0.6667, 0.4545], ["Ga", 0.8333, 1.0, 0.4545], ["Ga", 0.6667, 0.1667, 0.4545], ["Ga", 0.8333, 0.5, 0.4545], ["Ga", 0.0, 0.8333, 0.4545], ["Ga", 1.0, 0.3333, 0.4545], ["N", 0.0, 0.5, 0.4401], ["N", 0.1667, 0.8333, 0.4401], ["N", 0.0, 0.0, 0.4401], ["N", 0.1667, 0.3333, 0.4401], ["N", 0.3333, 0.6667, 0.4401], ["N", 0.3333, 0.1667, 0.4401], ["N", 0.5, 0.5, 0.4401], ["N", 0.6667, 0.8333, 0.4401], ["N", 0.5, 0.0, 0.4401], ["N", 0.6667, 0.3333, 0.4401], ["N", 0.8333, 0.6667, 0.4401], ["N", 0.8333, 0.1667, 0.4401], ["Ga", 0.0, 0.5, 0.3962], ["Ga", 0.1667, 0.8333, 0.3962], ["Ga", 0.0, 0.0, 0.3962], ["Ga", 0.1667, 0.3333, 0.3962], ["Ga", 0.3333, 0.6667, 0.3962], ["Ga", 0.3333, 0.1667, 0.3962], ["Ga", 0.5, 0.5, 0.3962], ["Ga", 0.6667, 0.8333, 0.3962], ["Ga", 0.5, 0.0, 0.3962], ["Ga", 0.6667, 0.3333, 0.3962], ["Ga", 0.8333, 0.6667, 0.3962], ["Ga", 0.8333, 0.1667, 0.3962], ["N", 0.1667, 0.6667, 0.3819], ["N", 0.3333, 1.0, 0.3819], ["N", 0.1667, 0.1667, 0.3819], ["N", 0.3333, 0.5, 0.3819], ["N", 0.5, 0.8333, 0.3819], ["N", 0.5, 0.3333, 0.3819], ["N", 0.6667, 0.6667, 0.3819], ["N", 0.8333, 1.0, 0.3819], ["N", 0.6667, 0.1667, 0.3819], ["N", 0.8333, 0.5, 0.3819], ["N", 0.0, 0.8333, 0.3819], ["N", 1.0, 0.3333, 0.3819], ["H", 0.3333, 1.0, 0.359], ["H", 0.1667, 0.1667, 0.359], ["H", 0.3333, 0.5, 0.359], ["H", 0.5, 0.8333, 0.359], ["H", 0.6667, 0.6667, 0.359], ["H", 0.6667, 0.1667, 0.359], ["H", 0.8333, 0.5, 0.359], ["H", 0.0, 0.8333, 0.359], ["H", 1.0, 0.3333, 0.359], ["Ga", 0.9968, 0.4956, 0.0017], ["Ga", 0.1584, 0.8267, 0.999], ["Ga", 0.9992, 0.999, 0.9992], ["Ga", 0.1694, 0.3332, 0.0008], ["Ga", 0.3299, 0.662, 0.0024], ["Ga", 0.3367, 0.16, 0.9987], ["Ga", 0.5031, 0.5015, 0.9996], ["Ga", 0.6625, 0.8321, 0.0009], ["Ga", 0.4958, 0.9934, 0.0016], ["Ga", 0.6686, 0.3381, 0.998], ["Ga", 0.8316, 0.6706, 0.001], ["Ga", 0.8295, 0.1619, 0.9986], ["N", 0.1633, 0.6636, 0.0145], ["N", 0.3273, 0.9922, 0.0143], ["N", 0.1699, 0.1645, 0.0126], ["N", 0.3363, 0.4989, 0.0152], ["N", 0.4959, 0.8298, 0.0164], ["N", 0.4991, 0.3312, 0.0131], ["N", 0.6651, 0.6668, 0.016], ["N", 0.8337, 0.9988, 0.0143], ["N", 0.6638, 0.1677, 0.0129], ["N", 0.8325, 0.5024, 0.0144], ["N", 0.9993, 0.835, 0.0152], ["N", 0.9977, 0.3273, 0.0142], ["Ga", 0.1663, 0.667, 0.0583], ["Ga", 0.3319, 0.9987, 0.0579], ["Ga", 0.1672, 0.1659, 0.0574], ["Ga", 0.3346, 0.5, 0.0585], ["Ga", 0.4999, 0.8329, 0.0591], ["Ga", 0.5001, 0.3333, 0.0574], ["Ga", 0.6664, 0.6668, 0.0587], ["Ga", 0.8337, 0.9998, 0.0578], ["Ga", 0.6667, 0.1675, 0.0574], ["Ga", 0.8327, 0.5005, 0.0581], ["Ga", 0.9999, 0.8338, 0.0583], ["Ga", 0.9993, 0.3318, 0.058], ["N", 0.0, 0.5, 0.0726], ["N", 0.1667, 0.8333, 0.0726], ["N", 0.0, 0.0, 0.0726], ["N", 0.1667, 0.3333, 0.0726], ["N", 0.3333, 0.6667, 0.0726], ["N", 0.3333, 0.1667, 0.0726], ["N", 0.5, 0.5, 0.0726], ["N", 0.6667, 0.8333, 0.0726], ["N", 0.5, 0.0, 0.0726], ["N", 0.6667, 0.3333, 0.0726], ["N", 0.8333, 0.6667, 0.0726], ["N", 0.8333, 0.1667, 0.0726], ["Ga", 0.0, 0.5, 0.1165], ["Ga", 0.1667, 0.8333, 0.1165], ["Ga", 0.0, 0.0, 0.1165], ["Ga", 0.1667, 0.3333, 0.1165], ["Ga", 0.3333, 0.6667, 0.1165], ["Ga", 0.3333, 0.1667, 0.1165], ["Ga", 0.5, 0.5, 0.1165], ["Ga", 0.6667, 0.8333, 0.1165], ["Ga", 0.5, 0.0, 0.1165], ["Ga", 0.6667, 0.3333, 0.1165], ["Ga", 0.8333, 0.6667, 0.1165], ["Ga", 0.8333, 0.1667, 0.1165], ["N", 0.1667, 0.6667, 0.1308], ["N", 0.3333, 1.0, 0.1308], ["N", 0.1667, 0.1667, 0.1308], ["N", 0.3333, 0.5, 0.1308], ["N", 0.5, 0.8333, 0.1308], ["N", 0.5, 0.3333, 0.1308], ["N", 0.6667, 0.6667, 0.1308], ["N", 0.8333, 1.0, 0.1308], ["N", 0.6667, 0.1667, 0.1308], ["N", 0.8333, 0.5, 0.1308], ["N", 0.0, 0.8333, 0.1308], ["N", 1.0, 0.3333, 0.1308], ["Ga", 0.1667, 0.6667, 0.1747], ["Ga", 0.3333, 1.0, 0.1747], ["Ga", 0.1667, 0.1667, 0.1747], ["Ga", 0.3333, 0.5, 0.1747], ["Ga", 0.5, 0.8333, 0.1747], ["Ga", 0.5, 0.3333, 0.1747], ["Ga", 0.6667, 0.6667, 0.1747], ["Ga", 0.8333, 1.0, 0.1747], ["Ga", 0.6667, 0.1667, 0.1747], ["Ga", 0.8333, 0.5, 0.1747], ["Ga", 0.0, 0.8333, 0.1747], ["Ga", 1.0, 0.3333, 0.1747], ["N", 0.0, 0.5, 0.1891], ["N", 0.1667, 0.8333, 0.1891], ["N", 0.0, 0.0, 0.1891], ["N", 0.1667, 0.3333, 0.1891], ["N", 0.3333, 0.6667, 0.1891], ["N", 0.3333, 0.1667, 0.1891], ["N", 0.5, 0.5, 0.1891], ["N", 0.6667, 0.8333, 0.1891], ["N", 0.5, 0.0, 0.1891], ["N", 0.6667, 0.3333, 0.1891], ["N", 0.8333, 0.6667, 0.1891], ["N", 0.8333, 0.1667, 0.1891], ["Ga", 0.0, 0.5, 0.233], ["Ga", 0.1667, 0.8333, 0.233], ["Ga", 0.0, 0.0, 0.233], ["Ga", 0.1667, 0.3333, 0.233], ["Ga", 0.3333, 0.6667, 0.233], ["Ga", 0.3333, 0.1667, 0.233], ["Ga", 0.5, 0.5, 0.233], ["Ga", 0.6667, 0.8333, 0.233], ["Ga", 0.5, 0.0, 0.233], ["Ga", 0.6667, 0.3333, 0.233], ["Ga", 0.8333, 0.6667, 0.233], ["Ga", 0.8333, 0.1667, 0.233], ["N", 0.1667, 0.6667, 0.2473], ["N", 0.3333, 1.0, 0.2473], ["N", 0.1667, 0.1667, 0.2473], ["N", 0.3333, 0.5, 0.2473], ["N", 0.5, 0.8333, 0.2473], ["N", 0.5, 0.3333, 0.2473], ["N", 0.6667, 0.6667, 0.2473], ["N", 0.8333, 1.0, 0.2473], ["N", 0.6667, 0.1667, 0.2473], ["N", 0.8333, 0.5, 0.2473], ["N", 0.0, 0.8333, 0.2473], ["N", 1.0, 0.3333, 0.2473], ["H", 0.3333, 1.0, 0.2702], ["H", 0.1667, 0.1667, 0.2702], ["H", 0.3333, 0.5, 0.2702], ["H", 0.5, 0.8333, 0.2702], ["H", 0.6667, 0.6667, 0.2702], ["H", 0.6667, 0.1667, 0.2702], ["H", 0.8333, 0.5, 0.2702], ["H", 0.0, 0.8333, 0.2702], ["H", 1.0, 0.3333, 0.2702], ["O", 0.8723, 0.61, 0.75], ["Be", 0.77, 0.277, 0.8777], ["Be", 0.1276, 0.7053, 0.8851], ["O", 0.3766, 0.1395, 0.9582], ["Be", 0.7145, 0.9663, 0.9449], ["Be", 0.6695, 0.6913, 0.9552], ["Be", 0.5842, 0.2375, 0.7877], ["O", 0.4964, 0.8519, 0.7655], ["N", 0.6387, 0.4732, 0.8363], ["O", 0.4749, 0.9715, 0.6678], ["N", 0.99, 0.6109, 0.9083], ["O", 0.481, 0.3469, 0.9172], ["Be", 0.7105, 0.7321, 0.7735], ["O", 0.2427, 0.8122, 0.9075], ["O", 0.9458, 0.2284, 0.8142], ["O", 0.6225, 0.4586, 0.6595], ["Be", 0.3829, 0.5221, 0.7137], ["Be", 0.4086, 0.2718, 0.6984], ["Be", 0.2433, 0.5144, 0.9462], ["O", 0.625, 0.2918, 0.8715], ["O", 0.349, 0.9242, 0.7238], ["Be", 0.3587, 0.22, 0.9316], ["Be", 0.3701, 0.0595, 0.7451], ["Be", 0.636, 0.6586, 0.7295], ["O", 0.9941, 0.1826, 0.9196], ["O", 0.9659, 0.0056, 0.6691], ["Be", 0.8307, 0.0152, 0.6738], ["Be", 0.4877, 0.9531, 0.7393], ["Be", 0.6424, 0.9668, 0.8845], ["Be", 0.4628, 0.3573, 0.8255], ["O", 0.6723, 0.5456, 0.7155], ["N", 0.833, 0.1645, 0.6748], ["O", 0.0687, 0.03, 0.8707], ["O", 0.1658, 0.3121, 0.7576], ["O", 0.1143, 0.3159, 0.8648], ["O", 0.7943, 0.1185, 0.9588], ["Be", 0.5316, 0.1264, 0.8787], ["O", 0.8225, 0.7133, 0.9607], ["O", 0.2315, 0.04, 0.758], ["Ti", 0.5263, 0.8252, 0.6902], ["O", 0.9275, 0.4172, 0.7699], ["O", 0.615, 0.3699, 0.7618], ["Be", 0.1586, 0.9802, 0.7888], ["Be", 0.1193, 0.9957, 0.7325], ["O", 0.983, 0.4739, 0.9609], ["O", 0.2454, 0.5241, 0.7164], ["O", 0.37, 0.3738, 0.7157], ["O", 0.5168, 0.8342, 0.869], ["O", 0.0073, 0.985, 0.957], ["Be", 0.1224, 0.7398, 0.9302], ["Ti", 0.0615, 0.4326, 0.8829], ["O", 0.9755, 0.8427, 0.9109], ["O", 0.6781, 0.111, 0.8687], ["Be", 0.6714, 0.1135, 0.8347], ["Be", 0.3553, 0.9432, 0.893], ["Be", 0.2631, 0.3764, 0.7893], ["O", 0.3551, 0.1767, 0.669], ["Be", 0.4401, 0.0504, 0.944], ["Be", 0.4659, 0.5733, 0.7973], ["O", 0.3318, 0.6611, 0.9599], ["Ti", 0.0409, 0.0476, 0.9163], ["O", 0.3472, 0.6878, 0.6709], ["Ti", 0.1803, 0.2096, 0.8506], ["O", 0.2022, 0.3697, 0.9609], ["Be", 0.871, 0.6651, 0.8983], ["Be", 0.8899, 0.7518, 0.7367], ["Be", 0.6097, 0.4474, 0.9398], ["O", 0.108, 0.7934, 0.8575], ["Be", 0.9723, 0.8263, 0.9484], ["O", 0.5306, 0.6695, 0.825], ["O", 0.178, 0.4561, 0.9149], ["N", 0.1697, 0.8721, 0.6711], ["O", 0.7241, 0.532, 0.9095], ["Be", 0.8758, 0.3333, 0.7392], ["Ti", 0.9033, 0.365, 0.8136], ["O", 0.0209, 0.8498, 0.7198], ["O", 0.4193, 0.4046, 0.7957], ["O", 0.4671, 0.9445, 0.9609], ["Ti", 0.0007, 0.1617, 0.7832], ["O", 0.897, 0.3746, 0.8562], ["O", 0.5696, 0.5983, 0.7661], ["Be", 0.7246, 0.5635, 0.6834], ["O", 0.3715, 0.3093, 0.856], ["O", 0.8693, 0.6851, 0.6721], ["O", 0.5853, 0.9707, 0.8195], ["O", 0.9889, 0.3291, 0.7205], ["O", 0.5679, 0.6086, 0.8755], ["O", 0.5191, 0.6715, 0.7106], ["O", 0.6105, 0.9813, 0.7149], ["Be", 0.2323, 0.9223, 0.8448], ["Ti", 0.5678, 0.4381, 0.8827], ["Be", 0.3834, 0.0991, 0.8304], ["O", 0.8498, 0.3042, 0.9096], ["O", 0.4478, 0.182, 0.7183], ["O", 0.3034, 0.7747, 0.822], ["Be", 0.8425, 0.1615, 0.9245], ["O", 0.7843, 0.7583, 0.8034], ["O", 0.4684, 0.0698, 0.9105], ["O", 0.4884, 0.2327, 0.8153], ["N", 0.6273, 0.8131, 0.9589], ["O", 0.1219, 0.284, 0.6718], ["O", 0.3116, 0.5457, 0.789], ["O", 0.1726, 0.2482, 0.8108], ["Be", 0.4477, 0.888, 0.8432], ["Be", 0.7273, 0.4935, 0.7413], ["Be", 0.9934, 0.3147, 0.6847], ["Be", 0.0045, 0.8588, 0.8728], ["O", 0.5581, 0.5328, 0.9595], ["Be", 0.724, 0.1437, 0.7023], ["O", 0.1899, 0.6877, 0.7616], ["O", 0.0075, 0.0038, 0.7881], ["Ti", 0.0167, 0.6302, 0.7761], ["O", 0.1368, 0.1259, 0.7157], ["Ti", 0.8654, 0.4574, 0.9325], ["Be", 0.0846, 0.1393, 0.6848], ["N", 0.5281, 0.0998, 0.7631], ["O", 0.731, 0.266, 0.7225], ["Ti", 0.6405, 0.0366, 0.7816], ["Be", 0.6365, 0.3213, 0.8354], ["O", 0.1614, 0.6007, 0.8653], ["O", 0.7363, 0.0008, 0.9113], ["O", 0.8189, 0.0933, 0.7676], ["O", 0.8535, 0.7288, 0.865], ["Ti", 0.3408, 0.9989, 0.6867], ["Be", 0.1303, 0.4068, 0.7348], ["Ti", 0.3333, 0.7192, 0.7854], ["O", 0.061, 0.4843, 0.6706], ["Be", 0.0157, 0.8061, 0.6868], ["Be", 0.5308, 0.4429, 0.7713], ["Be", 0.2065, 0.57, 0.6867], ["O", 0.7751, 0.7882, 0.743], ["Ti", 0.6986, 0.6561, 0.8401], ["Be", 0.1486, 0.3023, 0.9289], ["O", 0.0445, 0.8062, 0.7883], ["O", 0.681, 0.8722, 0.6677], ["O", 0.023, 0.5749, 0.8148], ["Be", 0.1416, 0.678, 0.8373], ["N", 0.7093, 0.2436, 0.8114], ["O", 0.2172, 0.1951, 0.9201], ["O", 0.6931, 0.383, 0.9569], ["Be", 0.4728, 0.8027, 0.9555], ["Be", 0.5883, 0.2332, 0.7374], ["N", 0.3953, 0.0022, 0.8572], ["Be", 0.2322, 0.2639, 0.7314], ["O", 0.0987, 0.7976, 0.9593], ["Be", 0.9363, 0.8483, 0.7964], ["Be", 0.5105, 0.6977, 0.8589], ["O", 0.2306, 0.0214, 0.8204]]}, "definitions": "The barrier for holes is the channel's valence edge less the insulator's, and that for electrons is the insulator's conduction edge less the channel's. By our own rule, the glass's valence edge passes over one filled level for every 20 anions, which in oxides usually puts it 0.2 to 0.7 eV under the highest, and with nitrogen can put it further. Its conduction edge passes over up to as many empty levels that are spread over fewer than ten atoms.", "run_times": ["r²SCAN and HSE06 on the channel's crystal (4 atoms): 11 s on 16 vCPUs (Intel Xeon).", "melt, quench and vibrations of the glass with PET-MAD, 6 runs (139 atoms): 2,732 to 3,923 s each on 4 vCPUs (AMD EPYC, Intel Xeon).", "r²SCAN relaxation of the glass in the DFT code, 6 runs (139 atoms): 199 to 431 s each on 16 vCPUs (AMD EPYC, Intel Xeon).", "levels of the glass in the DFT code, once with HSE06 and twice with dielectric-dependent PBE0, 6 runs (139 atoms): 222 to 507 s each on 16 vCPUs (AMD EPYC, Intel Xeon).", "melt and quench of the insulator on the channel with PET-MAD, 10 runs (316 atoms): 957 to 1,997 s each on 16 vCPUs (AMD EPYC, Intel Xeon).", "r²SCAN relaxation of the stack in the DFT code, 10 runs (406 atoms): 292 to 930 s each on 16 vCPUs (AMD EPYC, Intel Xeon)."]}